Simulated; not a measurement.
{"formula": "Cu3NbSe2S2", "space_group": "Cmm2", "property": "point defect", "of": {"defect": "F on Se's site"}, "method": {"name": "r²SCAN supercell at one k-point, searched from several starting structures in PBEsol, corrected for its size, and set against HSE06's band edges", "program": "VASP 6.6.1, with our DFT code for the band edges and the permittivity, and pydefect 0.10.1 for the correction"}, "notes": ["Charges from +1 to −1 were calculated, in a supercell of 48 atoms whose images lie 9.8 Å apart. There, at one mean-value k-point, away from Γ, VASP relaxed twelve defect structures with PBEsol, and then, with r²SCAN, the best at each charge that the defect held. A relaxation stops, often at its first step in the second functional, once it is predicted to gain under 4 meV more in the first or 8 meV in the second, and that gain is counted. One that runs out of steps may have up to 50 meV left. The size correction (after Kumagai and Oba) uses a static permittivity of 6.8 to 6.9 by axis.", "F₂ is taken as no richer than at 1000 K and 1 bar, and all else is at 0 K.", "The remaining notes are on the crystal's structure and ground state.", "r²SCAN puts Cu's and Ag's filled d levels too high, so such a compound's gap is typically 0.6 to 1.1 eV too narrow, and can close."], "caution": "Some of these results are doubtful; see the notes after them.", "values": {"host_band_gap_eV": 2.32, "stable_charges": [1, 0, -1], "transition_levels": [{"charges": "+1/0", "above_valence_band_eV": 1.52, "below_conduction_band_eV": 0.8}, {"charges": "0/-1", "above_valence_band_eV": 2.26, "below_conduction_band_eV": 0.06}], "formation_energy_with_fermi_level_at_valence_band_top_eV": {"+1": 0.76, "0": 2.27, "-1": 4.53}, "formation_energy_with_fermi_level_in_mid_gap_eV": 1.92, "growth_for_these_energies": {"favours_the_defect": "most", "chemical_potentials_from_elements_at_0_K_eV": {"F": -3.54, "Se": -0.65}, "in_equilibrium_with": ["elemental Cu", "solid Cu₃NbSeS₃ from OQMD", "solid NbF₅ from the Materials Project", "solid Cu₂Nb₃S₆ from our own calculations"]}, "unpaired_electrons": {"+1": 0, "0": 1, "-1": 0}, "capture_of_a_carrier": {"charge_before": 0, "captures": "hole", "zero_phonon_line_eV": 1.52, "relaxation_energy_eV": 0.27, "mean_phonon_energy_meV": 28, "huang_rhys_factor": 9.6, "classical_barrier_to_nonradiative_capture_eV": 1.45, "emission_peak_if_radiative_eV": 1.25, "emission_width_at_300_K_eV": 0.29}}, "structure": {"cell": {"a": 7.763, "b": 8.004, "c": 5.568}, "sites": [["Cu", "2a", 0, 0, 0], ["Cu", "4c", 0.25, 0.25, 0.4815], ["Nb", "2a", 0, 0, 0.4952], ["Se", "4d", 0.2585, 0, 0.7445], ["S", "4e", 0, 0.2344, 0.2519]], "relaxed_in": "r²SCAN", "starting_structure": "a calculated one from the Materials Project"}, "ground_state": {"method": "r²SCAN", "program": "our DFT code", "energy_above_hull_meV_per_atom": 0, "magnetic_order": "none"}, "notes_on_the_results": {"notes": ["Aligned by the mean electrostatic potential, HSE06's valence-band top lies 0.52 eV below r²SCAN's, and its conduction-band bottom 0.16 eV above r²SCAN's, whose gap is 1.63 eV with the supercell's settings. Unless it is said below, a deep level stays put while those edges move, so its depth changes by that edge's shift.", "At a charge of +1, it has 1 Nb at 1.93 Å and 1 Cu at 2.64 Å, where Se had 1 Nb at 2.44 Å and 3 Cu at 2.47 Å (of which 2 Cu are now 2.92 to 2.97 Å away), and lies 0.5 Å off the site. At a charge of 0, with one unpaired electron and 77% of the atoms' spin on one Nb, it has 1 Nb at 1.98 Å and 1 Cu at 2.41 Å, where Se had 1 Nb at 2.44 Å and 3 Cu at 2.47 Å (of which 2 Cu are now 2.88 to 3.28 Å away), and lies 0.6 Å off the site. At a charge of −1, it has 1 Nb at 2.04 Å and 2 Cu at 2.33 to 2.57 Å, where Se had 1 Nb at 2.44 Å and 3 Cu at 2.47 Å (of which 1 Cu is now 3.25 Å away), and lies 1.1 Å off the site.", "At a charge of 0 the defect can capture a hole from the valence-band top, which frees 1.52 eV. The atoms then move, by 2.6 amu^½ Å in mass-weighted distance, and give 0.27 eV to phonons, so the emission peaks at 1.25 eV. By the forces that set off that motion, the phonons' mean energy is 28 meV, and so the Huang–Rhys factor is 9.6. That makes the band 0.20 eV wide at half its height in the cold, and 0.29 eV at 300 K. The two states' parabolas cross 1.5 eV up, which is the classical barrier to capture without light. Any error in HSE06's gap passes into these energies. Stiff modes rule the phonons' mean energy, so the Huang–Rhys factor is a lower bound. In our tests in GaN, this method's emission peaks were 0.15 to 0.9 eV too low.", "The level (0/−1) lies inside r²SCAN's own conduction band, and would leave the gap if it moved with that edge to HSE06's. The level (0/−1) lies so near the conduction-band bottom that the charge −1 may not be stable. Only the nearest neighbours are listed, so longer bonds may be left out."], "on_the_method": {"known_error": "Twenty donors' levels were 0.15 eV from measured ones on average, but the seven deeper than 0.1 eV were 0.4 off and the worst 1.4; formation energies were 0.5 eV off for Schottky and Frenkel pairs, nearly all in halides, and a like calculation of neutral oxygen vacancies was 0.8 eV off."}}, "run_times": {"this_property": ["Our DFT code, r²SCAN single point (8 atoms, 48 k-points): 9 s on 4 vCPUs (AMD EPYC).", "Our DFT code, HSE06 single point with band energies (8 atoms, 54 k-points, bands at 7 k-points): 76 s on 16 vCPUs (AMD EPYC).", "Our DFT code, r²SCAN single point with band energies (8 atoms, 108 k-points, bands at 4 k-points): 10 s on 4 vCPUs (AMD EPYC).", "Our DFT code, r²SCAN DFPT Γ-point phonons, permittivity and Born charges with their ground state (8 atoms, 96 k-points, further k-points of its own for the field's response): 42 s on 16 vCPUs (AMD EPYC).", "pydefect, finite-size charge corrections, 13 runs: 2 to 3 s each on 4 vCPUs (AMD EPYC), summing to 27 s.", "Its runs, timed or not, include those on the perfect crystal, and any on an element, but not those behind its hull of competing phases."]}}